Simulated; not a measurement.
{"formula": "PbSnTe2", "space_group": "R3m", "property": "band gap under pressure", "method": {"name": "r²SCAN+rVV10, from cells of slightly less and more volume with the shape and atoms relaxed, at 0 K", "program": "dft", "known_error": "In our tests of r²SCAN on nine mostly stiff crystals without moments, the gap's dE/d ln V was on average 1.0 eV from the measured one and its dE/dP 7 meV per GPa, though a soft crystal's error per GPa can be many times that."}, "notes": ["Its molecules, chains or layers are only weakly bound to one another, so the modulus, and any slope per GPa, is rough.", "The remaining notes are on the crystal's structure and ground state.", "Without spin–orbit coupling, the gap in r²SCAN+rVV10 of a compound of Pb, Bi or Po can be far wider than the real one, as it is in PbTe and Bi₂Te₃.", "With spin–orbit coupling a gap in r²SCAN+rVV10 is usually too narrow, so it needn't be nearer the real one than the gap without."], "caution": "Some of these results are doubtful; see the notes after them.", "values": {"gap_slope_with_pressure_meV_per_GPa": -283, "gap_slope_with_log_volume_eV": 8.06, "least_direct_gap_slope_with_log_volume_eV": null, "hydrostatic_bulk_modulus_GPa": 28.5}, "structure": {"cell": {"a": 4.42, "c": 24.235}, "sites": [["Pb", "3a", 0, 0, 0], ["Sn", "3a", 0, 0, 0.172], ["Te", "3a", 0, 0, 0.5937], ["Te", "3a", 0, 0, 0.7713]], "relaxed_in": "r²SCAN+rVV10", "starting_structure": "a calculated one from the Alexandria database"}, "ground_state": {"method": "r²SCAN+rVV10", "program": "dft", "energy_above_hull_meV_per_atom": 58, "band_gap_eV": 0.33, "band_gap_with_spin_orbit_eV": 0.0, "magnetic_order": "none"}, "notes_on_the_results": {"notes": ["With 1% less and more volume (steps of 0.01 in ln V), and the shape and atoms relaxed, the pressure changes by +0.30 and −0.27 GPa, which is a bulk modulus of 28.5 GPa. Each 1% of volume changes a by 0.25% and c by 0.51%.", "The r²SCAN+rVV10 gap changes by −82 meV when squeezed and by +80 meV when stretched, so dE/d ln V is 8.06 eV and dE/dP is −283.0 meV per GPa.", "The least direct gap changes by −40 meV when squeezed and by +32 meV when stretched. Those make no single slope. The squeezed side alone gives a dE/d ln V of 4.04 eV and the stretched side 3.15, and neither counts as a result.", "Spin–orbit coupling closes the gap in r²SCAN+rVV10, so these values, which leave it out, may be far off.", "The remaining notes are on the crystal's structure and ground state.", "Another structure of this formula, one from the Materials Project in space group R-3m, lies 53 meV per atom below the crystal."]}, "run_times": {"this_property": ["r²SCAN+rVV10 relaxation in a fixed cell, 7 runs (4 atoms, 338 k-points): from 7 s (1 step) to 20 s (5 steps) on 4 vCPUs (AMD EPYC), summing to 90 s.", "r²SCAN+rVV10 single point with band energies, 3 runs (4 atoms, 196 k-points, bands at 42 k-points): 10 s each on 4 vCPUs (AMD EPYC), summing to 30 s.", "Together these used 8.0 vCPU-minutes."]}}